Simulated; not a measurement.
{"formula": "Sc3ZnC2", "space_group": "P6_3/mmc", "property": "Bader charges", "method": {"name": "r²SCAN, with Bader's analysis of the density", "program": "our DFT code", "known_error": "In our tests on over 100 crystals, our DFT code's and VASP's mean charges of an element differed by 0.01 e in the median, and by about 0.3 e at most, in perchlorates, where our DFT code's match a calculation with all the electrons."}, "notes": ["Sites are numbered by element in the order of the structure's list, and are given only where an element's atoms differ by 0.05 e or more.", "A Bader charge is not an oxidation state: in a salt it's usually smaller, and in an alloy it also counts how the atoms share the space.", "Our own script averages the atoms' charges, and gives any maximum of the density on a bond between two like atoms of a non-metal or metalloid to those atoms.", "Electrons between the atoms, as in an electride, count as an atom's unless the density has a maximum there."], "caution": "The crystal's structure or ground state is in some doubt; see the notes after the results.", "values": {"mean_charges_e": {"Sc": 1.67, "Zn": -0.72, "C": -2.14}, "charges_of_unlike_sites_e": {"Sc1": 1.78, "Sc2": 1.61}, "mean_basin_volumes_Å3": {"Sc": 10.6, "Zn": 27.2, "C": 18.1}}, "structure": {"cell": {"a": 3.373, "c": 19.318}, "sites": [["Sc", "2a", 0, 0, 0], ["Sc", "4f", "1/3", "2/3", 0.1285], ["Zn", "2b", 0, 0, 0.25], ["C", "4f", "1/3", "2/3", 0.5746]], "relaxed_in": "r²SCAN", "starting_structure": "a calculated one from the Open Quantum Materials Database"}, "ground_state": {"method": "r²SCAN", "program": "our DFT code", "energy_above_hull_meV_per_atom": 132, "magnetic_order": "ferromagnetic", "kind_of_order_is_decided_in_this_method": false}, "notes_on_the_results": {"notes": ["The remaining notes are on the crystal's structure and ground state.", "The magnetic order is undecided, since the lowest states are too close to rank with confidence. DFT often gives a metal weak moments that the real one lacks, so this one's may not be real."]}, "run_times": {"this_property": ["Our DFT code, r²SCAN single point with Bader charges (12 atoms, 675 k-points, spin-polarised): 26 s on 16 vCPUs (Intel Xeon)."]}}